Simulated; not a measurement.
{"formula": "ZnPt2O6", "space_group": "P-31m", "property": "plasma frequency and Fermi velocity", "method": {"name": "r²SCAN", "program": "The DFT code and BoltzTraP2 26.3.1", "known_error": "In our tests on 28 metals, its plasma frequencies missed the measured ones by 13% in the median and were mostly too high, most of all in the magnets Fe and FeSn, at 1.7 and 2.6 times the measured."}, "notes": ["BoltzTraP2 interpolated the bands from 714 irreducible k-points. The sums over the Fermi surface are at 300 K, without spin–orbit coupling. The plasma frequency is Drude's, unscreened. All electrons are taken to have one mean free path λ, which isn't calculated. Correlations that make electrons heavier are left out.", "These are the figures of the magnetic order that is given, and can change much with that order.", "The remaining notes are on the crystal's structure and ground state.", "Without a U, r²SCAN can turn an insulating oxide or halide with moments into a metal.", "r²SCAN can give a metal moments that are too large, or that the real one lacks, and can choose the wrong order."], "caution": "The crystal's structure or ground state is in some doubt; see the notes after the results.", "values": {"plasma_frequency_eV": 1.55, "rms_fermi_velocity_1e5_m_per_s": 1.75, "resistivity_times_mean_free_path_1e-16_ohm_m2": 37.3, "lowest_plasma_frequency_eV": 1.32, "highest_plasma_frequency_eV": 1.92, "resistivity_times_mean_free_path_along_best_axis_1e-16_ohm_m2": 24.2, "resistivity_times_mean_free_path_along_worst_axis_1e-16_ohm_m2": 51.1, "spin_polarisation_of_current_percent": -100}, "structure": {"cell": {"a": 5.154, "c": 4.284}, "sites": [["Zn", "1a", 0, 0, 0], ["Pt", "2d", "1/3", "2/3", 0.5], ["O", "6k", 0.3496, 0, 0.255]], "relaxed_in": "r²SCAN", "starting_structure": "a calculated one from the Alexandria database"}, "ground_state": {"method": "r²SCAN", "program": "dft", "energy_above_hull_meV_per_atom": 124, "magnetic_order": "ferromagnetic"}, "notes_on_the_results": {"notes": ["The plasma frequency is 1.32 eV in the ab plane and 1.92 along c, with a root mean square of 1.55.", "The resistivity times λ is 51.1 × 10⁻¹⁶ Ω m² in the ab plane and 24.2 along c, with a harmonic mean of 37.3.", "The mean plasma frequency is 0.00 eV for the majority spin and 1.55 eV for the minority spin, which add in squares. In these sums the two spins have 0.00 and 0.33 states per eV and atom. With one relaxation time, the current's spin polarisation is 100%, in favour of the minority spin.", "The remaining notes are on the crystal's structure and ground state.", "The Pt ions lie on a symmetry axis and, by a rough count from the net moment, may have their d level partly filled, and no run started from a Jahn–Teller distortion that alternates from ion to ion. So r²SCAN could have missed a gap that needs such a distortion, or an order of the orbitals or charges.", "Spin–orbit coupling takes the ground state's density of states at the Fermi level from 0.32 to 0.45 per eV per atom."]}, "run_times": {"this_property": ["r²SCAN single point with band energies, 5 runs (9 atoms, 1,200 k-points, spin-polarised): from 13 s (bands at 266 k-points) to 20 s (bands at 320 k-points) on 16 vCPUs (AMD EPYC), summing to 86 s.", "BoltzTraP2, band interpolation and Boltzmann transport, 3 runs (9 atoms, 7 bands): from 5 s (107 irreducible k-points) to 6 s (714 irreducible k-points) on 4 vCPUs (AMD EPYC), summing to 17 s.", "Together these used 24 vCPU-minutes."]}}